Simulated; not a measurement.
{"formula": "TiTaGe2As2", "space_group": "P4mm", "property": "orbital make-up of the electronic states", "method": {"name": "r²SCAN, with Löwdin's projections of the states", "program": "our DFT code", "known_error": "In our tests on 61 crystals, our DFT code and VASP agreed within 0.05 eV on a centre and 1 point on a share nine times in ten, but another choice of orbitals often changes a share by 10 to 60% of itself, and typically moves a centre by 0.1 eV, or by 0.3 for an early metal's d and 0.7 for a metal's p."}, "notes": ["Our DFT code projects the states on free atoms' orbitals, made orthogonal by Löwdin's method, and our own script averages over energy, so counts and shares are approximate.", "A shell's centre is the mean energy of the middle 80% of its filled states, over all its element's atoms, and its marks are the means around their 10% and 90% points. Its count includes its share of the bonds, so a formally empty shell has one too.", "Energies are from the Fermi level, and states are counted down to −17 eV. A shell may have gaps between its marks, so its centre is a mean and needn't be a level. Weight in a distant band can pull a mark far out, and the centre too.", "Densities of states are of both spins, and are converged to about 5%, except beside narrow peaks and in dips. Those at the Fermi level are averaged over about 0.1 eV, so beside a steep edge they take in its tail.", "The rest of the states lies in shells that aren't named, such as most elements' outer s, or in no orbital, as between the atoms. Most metals' empty p shells aren't projected on, so their neighbours' counts and shares take in part of that weight.", "These states are calculated without spin–orbit coupling, which would split Ta 5d."], "structure": {"cell": {"a": 3.562, "c": 7.905}, "sites": [["Ti", "1a", 0, 0, 0], ["Ta", "1b", 0.5, 0.5, 0.4701], ["Ge", "2c", 0.5, 0, 0.7363], ["As", "1a", 0, 0, 0.3397], ["As", "1b", 0.5, 0.5, 0.1207]], "relaxed_in": "r²SCAN", "starting_structure": "a calculated one from the Open Quantum Materials Database"}, "values": {"filled_shells": {"Ti 3d": {"electrons_per_atom": 3.0, "centre_eV": -1.98, "lower_mark_eV": -6.2, "upper_mark_eV": -0.5}, "Ta 5d": {"electrons_per_atom": 4.1, "centre_eV": -2.97, "lower_mark_eV": null, "upper_mark_eV": -0.9}, "Ge 4s": {"electrons_per_atom": 1.3, "centre_eV": -9.27, "lower_mark_eV": -12.9, "upper_mark_eV": -3.8}, "Ge 4p": {"electrons_per_atom": 2.8, "centre_eV": null, "lower_mark_eV": null, "upper_mark_eV": -1.4}, "As 4s": {"electrons_per_atom": 1.6, "centre_eV": -11.11, "lower_mark_eV": -12.9, "upper_mark_eV": -7.1}, "As 4p": {"electrons_per_atom": 3.5, "centre_eV": -3.36, "lower_mark_eV": -6.4, "upper_mark_eV": -1.2}}, "states_at_the_fermi_level_per_eV_per_atom": 0.22, "mean_states_per_eV_per_atom_in_ranges_from_the_fermi_level": {"−1.5 to 0 eV": 0.42, "−0.3 to 0 eV": 0.26, "0 to 0.3 eV": 0.23, "0 to 1.5 eV": 0.27}, "shares_at_the_fermi_level_percent": {"Ti 3d": 36, "Ta 5d": 24, "As 4p": 20, "Ge 4p": 14, "Ge 4s": 2, "As 4s": 1, "the rest": 4}, "states_at_the_fermi_level_per_eV_per_atom_of_its_element": {"Ti 3d": 0.48, "Ta 5d": 0.32, "Ge 4s": 0.01, "Ge 4p": 0.092, "As 4s": 0.009, "As 4p": 0.14}}, "ground_state": {"method": "r²SCAN", "program": "our DFT code", "energy_above_hull_meV_per_atom": 62, "magnetic_order": "none"}, "notes_on_the_results": {"notes": ["Part of Ge 4p lies far down, among the s bands, which pull its lower mark down to −10.3 eV, and can pull its centre too, which comes out at −4.31 eV, so neither is given as a value.", "Part of Ta 5d lies far down, among the s bands, which pull its lower mark down to −8.2 eV, so that isn't given as a value.", "Within 1.5 eV of the Fermi level the density of states, per eV and atom and averaged over about 0.1 eV, is highest (0.73) at the lower end of that range. Within 1.5 eV of the Fermi level it is lowest (0.21) at +0.95 eV."]}, "run_times": {"this_property": ["Our DFT code, r²SCAN single point with density of states (6 atoms, 500 k-points, 2,916-point k-mesh for the density of states): 53 s on 4 vCPUs (AMD EPYC)."]}}